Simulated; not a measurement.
{"formula": "MgZnIn2", "space_group": "R-3m", "property": "electric field gradients and quadrupole couplings", "method": {"name": "r²SCAN", "program": "dft", "known_error": "In our tests on 74 crystals, 83 quadrupole couplings of various elements lay typically 10% from the measured ones, and within 25% four times in five, though small ones can be far off."}, "notes": ["The gradients are for atoms at rest. Vzz is the tensor's principal value of largest size. A coupling is the size of eQVzz/h, for the isotope's tabulated quadrupole moment Q (Stone, IAEA, INDC(NDS)-0833, 2021).", "Spin–orbit coupling is left out, which can move the gradients at and beside In. In our tests it moved some heavy elements' by next to nothing, and Bi's in Bi₂Se₃ by over half."], "caution": "Some of these results are doubtful; see the notes after them.", "values": {"sites": {"Mg": {"Vzz_1e21_V_per_m2": -0.58, "asymmetry": 0.0, "isotope": "25Mg", "quadrupole_coupling_size_MHz": 2.77, "highest_NQR_line_MHz": 0.831}, "Zn": {"Vzz_1e21_V_per_m2": -3.92, "asymmetry": 0.0, "isotope": "67Zn", "quadrupole_coupling_size_MHz": 11.6, "highest_NQR_line_MHz": 3.47}, "In": {"Vzz_1e21_V_per_m2": -13.1, "asymmetry": 0.0, "Vzz_axis": "along c", "isotope": "115In", "quadrupole_coupling_size_MHz": 245, "highest_NQR_line_MHz": 40.9}}}, "structure": {"cell": {"a": 3.371, "c": 26.747}, "sites": [["Mg", "3a", 0, 0, 0], ["Zn", "3b", 0, 0, 0.5], ["In", "6c", 0, 0, 0.2447]], "relaxed_in": "r²SCAN", "starting_structure": "a calculated one from the Alexandria database"}, "ground_state": {"method": "r²SCAN", "program": "dft", "energy_above_hull_meV_per_atom": 101, "magnetic_order": "none"}, "notes_on_the_results": {"notes": ["By Löwdin's projections, In's p orbital along the axis of Vzz holds 1.18 electrons, and the two across it 0.71 each on average. These counts move charge from anions to cations, so they compare only between sites with like neighbours, and to about 0.03 electron. In our tests such counts followed large changes of a gradient, but not always those of about 10%.", "At Mg and Zn, a coarser mesh of k-points may change the gradient by up to a quarter, or by 0.04 × 10²¹ V/m² where it is small."]}, "run_times": {"this_property": ["r²SCAN single point with electric field gradients (4 atoms, 12,250 k-points): 23 s on 16 vCPUs (AMD EPYC).", "r²SCAN single point with electric field gradients (4 atoms, 4,563 k-points): 29 s on 4 vCPUs (AMD EPYC).", "r²SCAN single point (4 atoms, 2,646 k-points): 22 s on 4 vCPUs (AMD EPYC).", "Together these used 9.5 vCPU-minutes."]}}